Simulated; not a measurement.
{"material": "amorphous SiO₂/largely crystalline HfO₂ with an oxide layer of 75% Sn and 25% Sc", "family": "dipole layers between amorphous silica and largely crystalline hafnia", "design": {"dopant": "Sc", "codopant": "Sn", "share": 75}, "added_cations_1e14_per_cm2": {"Sc": 1.81, "Sn": 5.44}, "method": "Learned potentials made this structure. NEP89 quenched the two films, and PET-MAD relaxed them, and then, with every mass set to 25 u, melted the middle of the stack at 5000 K, held it at 3200 K for 4.5 ps, cooled it to 1400 K in 9 ps and then to 100 K, and relaxed it. r²SCAN at 500 eV (PAW, Γ point, dipole correction) then relaxed it for up to 12 steps, towards 0.12 eV/Å. Atoms tagged 0 stayed where the potentials put them, and those tagged 2 moved as one body. The undoped stacks' and crystalline oxides' values were calculated beforehand in the DFT code, with the same PAW files. A threshold shift is the vacuum step of a blank, which is the same stack with a layer of HfO₂, less this stack's.", "check_against_measurements": "This method missed its check: for six elements, differences between mean shifts were 0.32 V off, where 0.25 was allowed and predicting no change gives 0.44. That supports a large change's direction, and not its size. The other quantities are unchecked. Measured with Sc alone, in other stacks: −0.05 V for a whole film of its oxide, with fixed charge taken out (Adachi et al., ECS Transactions 11(4), 157, 2007). No measured shift was compared for Sn.", "limits": "There is no silicon channel, gate metal or fixed charge, and the layer was put at the interface by hand. The potentials have no explicit long-range electrostatics. PET-MAD's energies favour large dipoles more than r²SCAN's do, so it probably exaggerates differences between layers. The slab's free faces can set its gap. The melt's height is fixed by an assumed volume for each oxide, which the added thickness mostly repeats.", "note": "This is one small glass. Its step scatters from glass to glass by 0.6 to 1.2 V, depending on the layer, so only the mean of many is a prediction. A state's shares are as the DFT code divides it among the atoms, and another division would give other shares.", "zero_of_the_shifts": "The blank only adds HfO₂ to HfO₂, which should shift nothing, yet its vacuum step lies 0.26 ± 0.05 V from that of the stack with no layer, for an unknown cause. So the zero of these shifts is unsure by about that much, and those from the blank were mostly more negative than the measured ones. This layer's mean shift is negative from the blank and positive from the stack with no layer, so the calculation doesn't show which way it moves a threshold.", "threshold_shift_of_all_cells_V": {"mean": -0.063, "standard_error": 0.071, "cells": 120, "mean_from_the_stack_with_no_layer": 0.221}, "r2SCAN": {"vacuum_step_hafnia_less_silica_eV": -0.084, "slab_gap_eV": 2.6, "highest_filled_state_shares": {"O": 0.95, "Si": 0.0, "Hf": 0.04, "Sn": 0.0, "Sc": 0.0}, "lowest_empty_state_shares": {"O": 0.58, "Si": 0.06, "Hf": 0.0, "Sn": 0.35, "Sc": 0.0}, "threshold_shift_V": -1.501, "largest_force_left_eV_per_angstrom": 0.22, "dopants": {"Sc": {"effective_coordination_number": 4.7, "oxygen_bond_angstrom": 2.071, "share_of_its_oxygens_on_Si": 0.22, "share_of_its_oxygens_on_Hf": 0.67}, "Sn": {"effective_coordination_number": 4.77, "oxygen_bond_angstrom": 2.015, "share_of_its_oxygens_on_Si": 0.48, "share_of_its_oxygens_on_Hf": 0.44}}, "Si_O_Si_bridges": 39, "oxygens_on_one_Si": 18, "O_O_bonds": 0}, "structure_from_the_learned_potentials": {"cell_angstrom": [10.5, 10.5, 29.0], "elements": "O O Si O O O O Si O O O Si O O O Si O Si Si O O O O O O O Si O Si Si O O O Si O O Si O Si O Si O O O O Si O O Si O Si O O O O Si O O Si O O Si Si O O Si Si O Si Si O O O Hf O Hf O Hf Hf Hf Hf Hf O O O O O Hf O O O O O O O Hf O Hf O Hf O Hf O O Hf O Hf O Hf O O O Hf O O O O Hf O O O O O Hf O Hf Hf O O O Hf O Hf O O O O Hf O Hf O O O O Sn O O O Sn O O Sn O O Sn Sc O Sn O O O O O O Sc Sn O", "tags": "01110110011110011111010011011001010100000110011000001100011110110000110111122212122222121112121122212221112212111122212212121121121111112222212111111111111111111111111", "positions_angstrom": [[8.967, 6.445, 8.164], [10.19, 1.464, 13.221], [5.122, 8.952, 12.831], [4.906, 6.926, 9.574], [9.405, 0.626, 8.05], [5.024, 9.892, 17.73], [9.148, 4.88, 10.272], [9.169, 3.607, 6.296], [5.308, 5.463, 5.337], [4.868, 5.324, 14.053], [7.491, 5.262, 15.129], [5.847, 7.869, 10.417], [1.431, 3.516, 13.143], [7.286, 8.563, 7.928], [1.901, 3.538, 7.577], [8.696, 5.938, 14.338], [7.376, 0.59, 9.395], [2.044, 4.329, 8.988], [8.913, 0.087, 9.496], [2.744, 9.907, 9.855], [4.008, 9.13, 7.417], [3.637, 4.715, 9.123], [6.119, 5.39, 7.769], [0.86, 5.498, 8.838], [3.863, 9.812, 12.232], [9.575, 9.434, 13.336], [3.455, 10.267, 8.413], [5.736, 1.473, 11.23], [2.632, 10.489, 11.4], [6.698, 5.622, 6.218], [3.082, 10.198, 5.255], [2.716, 1.614, 11.64], [2.336, 0.606, 7.589], [10.223, 0.086, 12.401], [7.866, 4.524, 5.87], [9.51, 0.473, 10.931], [9.377, 0.523, 6.424], [7.292, 7.122, 5.862], [1.704, 3.716, 5.975], [3.676, 7.601, 5.122], [1.979, 0.696, 5.994], [1.21, 10.039, 11.99], [5.707, 9.398, 10.114], [3.804, 6.419, 7.301], [4.608, 0.813, 8.935], [1.444, 10.288, 16.585], [8.455, 0.558, 15.245], [8.884, 2.026, 5.971], [8.414, 7.812, 8.839], [9.402, 3.874, 7.881], [4.685, 5.792, 8.492], [0.396, 0.261, 5.846], [4.447, 3.94, 16.266], [7.47, 9.106, 16.566], [2.661, 4.949, 5.412], [9.754, 5.168, 8.786], [0.123, 4.007, 5.613], [3.481, 4.249, 11.856], [4.806, 4.378, 12.728], [5.503, 7.614, 11.953], [7.407, 7.242, 10.138], [7.172, 8.71, 6.294], [2.262, 3.17, 11.788], [1.597, 3.525, 10.326], [8.358, 9.813, 5.925], [4.127, 9.036, 5.8], [3.829, 6.07, 5.719], [2.122, 2.226, 5.418], [0.849, 4.329, 14.452], [5.86, 0.526, 9.952], [5.762, 9.239, 5.628], [9.317, 8.957, 9.441], [2.787, 4.963, 17.885], [7.414, 3.156, 18.558], [2.18, 2.336, 18.222], [3.92, 9.375, 22.344], [0.418, 5.494, 23.824], [2.167, 1.539, 23.447], [3.917, 8.254, 18.621], [7.415, 4.131, 22.354], [5.811, 5.869, 19.82], [2.168, 6.791, 23.452], [9.158, 5.542, 21.872], [7.42, 7.939, 23.878], [9.156, 0.291, 21.86], [0.418, 7.937, 23.874], [3.906, 9.654, 20.153], [0.417, 4.128, 22.349], [3.844, 7.601, 16.539], [8.779, 1.628, 17.978], [9.245, 4.149, 18.236], [5.67, 8.261, 22.063], [0.248, 1.67, 19.645], [2.167, 5.54, 21.868], [9.222, 7.191, 15.14], [0.354, 8.334, 18.684], [7.415, 2.686, 23.876], [7.417, 9.377, 22.344], [9.164, 3.015, 22.06], [9.314, 5.62, 19.715], [9.167, 8.261, 22.06], [0.416, 9.376, 22.345], [7.412, 0.244, 23.818], [0.563, 4.428, 20.153], [9.215, 9.137, 15.289], [0.507, 9.69, 20.252], [9.163, 1.541, 23.446], [5.666, 3.015, 22.062], [2.089, 0.763, 19.756], [5.669, 5.543, 21.87], [7.601, 6.867, 19.99], [7.513, 4.392, 20.248], [0.187, 2.669, 17.764], [5.763, 7.384, 18.387], [3.919, 0.241, 23.817], [2.169, 3.012, 22.057], [0.418, 2.684, 23.869], [9.041, 0.545, 19.758], [5.665, 0.292, 21.858], [3.918, 7.936, 23.874], [7.322, 2.835, 16.366], [2.168, 8.262, 22.06], [7.322, 1.69, 20.051], [5.669, 6.79, 23.456], [2.69, 10.328, 15.584], [4.017, 3.283, 18.428], [5.665, 1.537, 23.447], [4.737, 8.379, 14.258], [3.835, 4.332, 20.185], [0.409, 0.244, 23.817], [5.555, 0.537, 19.692], [7.167, 9.633, 19.975], [2.164, 5.753, 19.758], [5.568, 0.676, 15.151], [9.874, 4.849, 13.94], [0.446, 8.993, 16.381], [7.414, 5.494, 23.834], [9.166, 6.792, 23.456], [3.914, 2.684, 23.876], [3.918, 4.128, 22.351], [2.165, 0.289, 21.864], [0.388, 6.921, 20.132], [3.917, 5.494, 23.826], [3.974, 6.854, 20.073], [3.45, 5.693, 16.049], [3.903, 1.709, 19.925], [6.454, 9.874, 12.865], [0.344, 3.406, 15.711], [4.476, 9.53, 15.792], [1.87, 5.487, 14.909], [4.962, 2.922, 13.537], [6.159, 1.298, 13.183], [7.469, 2.71, 13.702], [6.001, 4.643, 11.612], [7.699, 5.516, 11.372], [9.228, 2.257, 14.68], [2.018, 9.971, 18.128], [7.613, 8.231, 18.426], [5.804, 4.485, 18.384], [0.466, 1.05, 16.56], [5.705, 1.88, 18.116], [8.232, 6.518, 12.875], [2.108, 7.373, 18.429], [9.208, 9.571, 18.457], [7.028, 0.741, 16.591], [6.137, 3.843, 15.133], [9.31, 7.046, 18.141]]}, "structure_after_r2SCAN": {"cell_angstrom": [10.5, 10.5, 29.0], "elements": "O O Si O O O O Si O O O Si O O O Si O Si Si O O O O O O O Si O Si Si O O O Si O O Si O Si O Si O O O O Si O O Si O Si O O O O Si O O Si O O Si Si O O Si Si O Si Si O O O Hf O Hf O Hf Hf Hf Hf Hf O O O O O Hf O O O O O O O Hf O Hf O Hf O Hf O O Hf O Hf O Hf O O O Hf O O O O Hf O O O O O Hf O Hf Hf O O O Hf O Hf O O O O Hf O Hf O O O O Sn O O O Sn O O Sn O O Sn Sc O Sn O O O O O O Sc Sn O", "tags": "01110110011110011111010011011001010100000110011000001100011110110000110111122212122222121112121122212221112212111122212212121121121111112222212111111111111111111111111", "positions_angstrom": [[8.967, 6.445, 8.164], [10.496, 1.372, 13.133], [5.313, 8.953, 12.76], [4.901, 6.928, 9.563], [9.405, 0.626, 8.05], [5.503, 9.82, 17.657], [9.126, 4.859, 10.246], [9.169, 3.607, 6.296], [5.308, 5.463, 5.337], [4.73, 5.441, 13.936], [7.533, 5.3, 14.629], [5.878, 7.862, 10.364], [1.641, 3.539, 13.124], [7.286, 8.563, 7.928], [1.901, 3.538, 7.577], [8.96, 5.931, 14.23], [7.41, 0.571, 9.44], [2.046, 4.328, 8.992], [8.95, 0.068, 9.502], [2.811, 9.831, 9.842], [4.008, 9.13, 7.417], [3.636, 4.721, 9.11], [6.119, 5.39, 7.769], [0.86, 5.498, 8.838], [3.973, 9.735, 12.231], [9.733, 9.343, 13.302], [3.455, 10.267, 8.413], [5.73, 1.48, 11.205], [2.727, 10.387, 11.396], [6.698, 5.622, 6.218], [3.082, 10.198, 5.255], [2.748, 1.51, 11.612], [2.336, 0.606, 7.589], [10.373, -0.016, 12.353], [7.866, 4.524, 5.87], [9.593, 0.414, 10.926], [9.377, 0.523, 6.424], [7.292, 7.122, 5.862], [1.704, 3.716, 5.975], [3.676, 7.601, 5.122], [1.979, 0.696, 5.994], [1.317, 9.859, 11.925], [5.698, 9.383, 10.046], [3.804, 6.419, 7.301], [4.608, 0.813, 8.935], [1.923, 10.18, 16.475], [8.933, 0.482, 15.237], [8.884, 2.026, 5.971], [8.414, 7.812, 8.839], [9.402, 3.874, 7.881], [4.685, 5.792, 8.492], [0.396, 0.261, 5.846], [4.92, 3.878, 16.148], [7.872, 9.053, 16.502], [2.661, 4.949, 5.412], [9.754, 5.168, 8.786], [0.123, 4.007, 5.613], [3.713, 4.026, 11.77], [4.919, 4.392, 12.745], [5.638, 7.592, 11.91], [7.434, 7.253, 10.116], [7.172, 8.71, 6.294], [2.392, 3.09, 11.754], [1.665, 3.501, 10.332], [8.358, 9.813, 5.925], [4.127, 9.036, 5.8], [3.829, 6.07, 5.719], [2.122, 2.226, 5.418], [1.119, 4.313, 14.477], [5.872, 0.512, 9.938], [5.762, 9.239, 5.628], [9.348, 8.945, 9.405], [3.285, 4.853, 17.739], [7.934, 3.053, 18.474], [2.696, 2.218, 18.119], [4.444, 9.24, 22.212], [0.942, 5.359, 23.692], [2.691, 1.404, 23.315], [4.417, 8.125, 18.517], [7.939, 3.996, 22.222], [6.314, 5.747, 19.695], [2.692, 6.656, 23.32], [9.682, 5.407, 21.74], [7.944, 7.804, 23.746], [9.679, 0.156, 21.729], [0.941, 7.802, 23.742], [4.409, 9.545, 20.032], [0.941, 3.993, 22.217], [4.312, 7.522, 16.448], [9.265, 1.519, 17.888], [9.742, 4.043, 18.134], [6.194, 8.126, 21.931], [0.762, 1.526, 19.543], [2.69, 5.406, 21.736], [9.421, 7.102, 15.174], [0.866, 8.204, 18.57], [7.939, 2.551, 23.744], [7.941, 9.242, 22.212], [9.688, 2.88, 21.928], [9.817, 5.506, 19.6], [9.69, 8.126, 21.928], [0.94, 9.241, 22.213], [7.936, 0.109, 23.686], [1.087, 4.285, 19.996], [9.617, 9.058, 15.282], [1.019, 9.555, 20.114], [9.687, 1.406, 23.314], [6.19, 2.88, 21.93], [2.619, 0.637, 19.637], [6.193, 5.408, 21.738], [8.104, 6.751, 19.882], [8.021, 4.277, 20.126], [0.691, 2.56, 17.708], [6.276, 7.277, 18.271], [4.443, 0.106, 23.685], [2.693, 2.877, 21.925], [0.942, 2.55, 23.737], [9.552, 0.41, 19.63], [6.188, 0.157, 21.726], [4.442, 7.801, 23.742], [7.923, 2.81, 16.24], [2.692, 8.127, 21.928], [7.828, 1.567, 19.949], [6.193, 6.655, 23.325], [3.166, 10.288, 15.47], [4.521, 3.183, 18.287], [6.189, 1.402, 23.315], [5.171, 8.376, 14.22], [4.365, 4.217, 20.038], [0.933, 0.109, 23.685], [6.063, 0.436, 19.589], [7.693, 9.518, 19.841], [2.672, 5.625, 19.632], [6.002, 0.656, 15.066], [10.084, 4.751, 14.041], [0.942, 8.881, 16.214], [7.938, 5.36, 23.702], [9.69, 6.657, 23.324], [4.438, 2.549, 23.744], [4.442, 3.993, 22.219], [2.688, 0.154, 21.732], [0.89, 6.789, 20.007], [4.441, 5.359, 23.694], [4.482, 6.73, 19.95], [3.853, 5.632, 15.866], [4.434, 1.603, 19.788], [6.63, 9.89, 12.632], [0.717, 3.278, 15.666], [4.929, 9.484, 15.761], [2.085, 5.476, 14.991], [5.298, 2.987, 13.553], [6.389, 1.286, 13.084], [7.803, 2.565, 13.599], [6.129, 4.728, 11.653], [7.805, 5.601, 11.44], [9.601, 2.201, 14.625], [2.524, 9.838, 17.999], [8.117, 8.113, 18.328], [6.332, 4.379, 18.242], [0.95, 0.934, 16.517], [6.248, 1.784, 17.967], [8.783, 6.587, 12.723], [2.607, 7.246, 18.322], [9.722, 9.453, 18.286], [7.49, 0.654, 16.534], [6.591, 3.658, 15.088], [9.802, 6.928, 18.025]]}, "run_times": ["melt and quench of 2 cells with the learned potential PET-MAD, 64 runs (167 atoms): 2,119 to 5,516 s each on 4 vCPUs (AMD EPYC, Intel Xeon).", "r²SCAN relaxation, 127 runs (167 atoms): 116 to 1,240 s each on 16 vCPUs (AMD EPYC, Intel Xeon).", "HSE06 single point, 4 runs (167 atoms): 439 to 842 s each on 16 vCPUs (AMD EPYC, Intel Xeon)."]}